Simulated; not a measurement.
{"formula": "AgPd3Se6", "space_group": "P2_1/m", "property": "relaxed structure and formation energy", "method": {"name": "r²SCAN", "program": "dft", "known_error": "On compounds other than oxides and halides in our tests, it missed measured formation enthalpies by 0.06 eV per atom and volumes by 1.6% on average. Its competing phases and elements may have used any of our builds. Put on one zero, their energies agreed within 0.13 meV per atom in nine of ten, but about one magnetic run in fifty ended in another state."}, "notes": ["The hull is built from a list of measured and predicted phases of these elements, in the same method. Most of those were relaxed by a learned potential and then loosely by DFT, which in a few left the potential's cell as it was.", "In our tests the cohesive energies of 22 transition metals missed by 0.4 eV per atom on average, and a compound carries its elements' errors in proportion.", "The states at the Fermi level are averaged over about 0.1 eV.", "A label such as Pd1 counts that element's sites, in the structure's order.", "The formation energy is relative to fcc Ag, fcc Pd (ferromagnetic in r²SCAN, unlike the real metal; the moments lower that metal by about 10 meV per Pd atom) and trigonal Se.", "Our list of phases has no other structure of this formula, so none was compared.", "r²SCAN puts Cu's and Ag's filled d levels too high, so such a compound's gap is typically 0.6 to 1.1 eV too narrow, and can close."], "caution": "Some of these results are doubtful; see the notes after them.", "values": {"formation_energy_eV_per_atom": -0.243, "energy_above_hull_meV_per_atom": 62, "cohesive_energy_eV_per_atom": 3.28, "band_gap_eV": 0.0, "states_at_fermi_level_per_eV_per_atom": 0.25, "unenhanced_sommerfeld_coefficient_mJ_per_K2_per_mol_of_atoms": 0.58, "density_g_per_cm3": 6.7, "volume_Å3_per_atom": 22.33, "magnetic_order": "none", "dimensions_of_bonding": 3, "is_polar": false, "nearest_neighbours_Å": {"Se–Se": 2.4, "Pd–Se": 2.44, "Ag–Se": 2.63}, "neighbours": {"Ag": "6 Se (4 at 2.63 to 2.82 and 2 at 3.35 Å) and 1 Pd at 2.85 Å [AgSe₆ trigonal prism]", "Pd1": "4 Se (2 at 2.44 and 2 at 2.48 Å) and 1 Ag at 2.85 Å [PdSe₄, all to one side, with angles of 82, 96, 98 and 169°]", "Pd2": "6 Se at 2.52 to 2.65 Å [PdSe₆ octahedron, angles 82 to 100°]", "Pd3": "6 Se (4 at 2.50, 1 at 2.53 and 1 at 2.65 Å) [PdSe₆ octahedron, angles 83 to 99°]", "Se1": "2 Pd at 2.48 Å (96° apart) and 3 Ag (1 at 2.80 and 2 at 2.82 Å)", "Se2": "3 Pd (2 at 2.50 and 1 at 2.62 Å) and 1 Ag at 2.63 Å", "Se3": "4 Pd (2 at 2.52 and 2 at 2.65 Å)", "Se4": "3 Pd (2 at 2.50 and 1 at 2.53 Å) and 2 Ag at 3.35 Å", "Se5 and Se6": "1 Se at 2.40 Å and 2 Pd at 2.44 to 2.53 Å"}, "shortest_distances_of_other_pairs_Å": {"Pd–Pd": 3.63, "Ag–Ag": 3.68}, "lowest_mixture_of_other_formulas": [{"formula": "PdSe2", "space_group": "Pbca", "share_of_atoms": 0.75, "formation_energy_eV_per_atom": -0.325, "structure_is_from": "the Materials Project"}, {"formula": "Ag2Pd3Se4", "space_group": "P2_1/c", "share_of_atoms": 0.15, "formation_energy_eV_per_atom": -0.317, "structure_is_from": "our own calculations"}, {"formula": "Ag2Se", "space_group": "P2_12_12_1", "share_of_atoms": 0.1, "formation_energy_eV_per_atom": -0.132, "structure_is_from": "the Materials Project"}], "energy_above_that_mixture_meV_per_atom": 62}, "structure": {"cell": {"a": 11.011, "b": 3.677, "c": 11.09, "beta": 95.87}, "sites": [["Ag", "2e", 0.1538, 0.25, 0.4873], ["Pd", "2e", 0.1066, 0.25, 0.2302], ["Pd", "2e", 0.3623, 0.25, 0.9096], ["Pd", "2e", 0.5313, 0.25, 0.3653], ["Se", "2e", -0.0132, 0.25, 0.6609], ["Se", "2e", 0.3236, 0.25, 0.6726], ["Se", "2e", 0.4893, 0.25, 0.1262], ["Se", "2e", 0.6111, 0.25, 0.5877], ["Se", "2e", 0.789, 0.25, 0.0603], ["Se", "2e", 0.775, 0.25, 0.843]], "relaxed_in": "r²SCAN", "before_relaxation": {"source": "a calculated one from the Alexandria database", "space_group": "P2_1/m", "cell": {"a": 10.439, "b": 3.778, "c": 11.159, "beta": 97.47}, "sites": [["Ag", "2e", 0.1666, 0.25, 0.452], ["Pd", "2e", 0.0491, 0.25, 0.2082], ["Pd", "2e", 0.3468, 0.25, 0.9066], ["Pd", "2e", 0.5303, 0.25, 0.3616], ["Se", "2e", 0.0119, 0.25, 0.656], ["Se", "2e", 0.3171, 0.25, 0.667], ["Se", "2e", 0.4942, 0.25, 0.1252], ["Se", "2e", 0.6192, 0.25, 0.5872], ["Se", "2e", 0.8134, 0.25, 0.0736], ["Se", "2e", 0.8205, 0.25, 0.8574]]}}, "notes_on_the_results": {"notes": ["DFT reaches this structure both by itself and after a learned potential has taken the relaxation's first steps. No distortion of lower symmetry was looked for, except any that an order of spins or orbitals brings, so the crystal may be unstable against one.", "The crystal's relaxation moved far from the starting structure.", "Through its 6 Se, Ag shares edges with 4 Ag and 4 Pd, and corners with 7 Pd. Through its 4 Se, Pd1 shares edges with 1 Ag and 2 Pd, and corners with 4 Ag. Through its 6 Se, Pd2 shares edges with 6 Pd, and corners with 1 Ag and 1 Pd (Pd–Se–Pd 158°). Through its 6 Se, Pd3 shares edges with 3 Ag and 6 Pd, and corners with 2 Ag and 1 Pd (Pd–Se–Pd 158°).", "No lower state came from starting with parallel or opposed spins.", "It has no gap, as the valence and conduction bands overlap, by at least 0.33 eV."]}, "run_times": {"relaxation_and_ground_state": ["The learned potential PET-MAD, first guess at the structure, which DFT may not use (20 atoms): 13 s on 4 vCPUs (Intel Xeon).", "r²SCAN single point, 2 runs (20 atoms, 24 k-points, spin-polarised): 70 to 73 s each on 4 vCPUs (Intel Xeon).", "r²SCAN single point, 11 runs: from 6 s (20 atoms, 96 k-points, light settings) to 77 s (40 atoms, 48 k-points, spin-polarised, light settings) on 16 vCPUs, summing to 6.2 min.", "r²SCAN relaxation, 2 runs (20 atoms): 18 s (48 k-points, 11 steps) and 73 s (90 k-points, 9 steps) on 16 vCPUs.", "r²SCAN single point with band energies, 2 runs (20 atoms, 108 k-points): 37 s (bands at 34 k-points) and 50 s (bands at 166 k-points) on 16 vCPUs (Intel Xeon).", "Together these used 2.6 vCPU-hours."]}}